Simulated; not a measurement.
{"formula": "PbCeWO6", "space_group": "P-31c", "property": "effective masses", "method": {"name": "r²SCAN without spin–orbit coupling or phonons, as the bare bands' conductivity masses, averaged over each edge's carriers at 300 K", "program": "The DFT code and BoltzTraP2 26.3.1"}, "notes": ["A carrier's mass is the harmonic mean over directions.", "The distance to the next band is the least at one k-point, among the states within 0.1 eV of the edge.", "A density-of-states mass gives the effective density of states at 300 K, and can lie under the conductivity mass where a band isn't parabolic.", "Spin–orbit coupling on its heavy atoms can change the masses markedly.", "Values are capped at 50 mₑ. A heavier mass is only rough, and the interpolation's noise can make it far too light.", "The remaining notes are on the crystal's structure and ground state.", "The gap in r²SCAN is typically 20 to 30% too narrow, by our tests."], "caution": "Some of these results are doubtful; see the notes after them.", "structure": {"cell": {"a": 5.66, "c": 10.058}, "sites": [["Pb", "2b", 0, 0, 0], ["Ce", "2c", "1/3", "2/3", 0.25], ["W", "2d", "2/3", "1/3", 0.25], ["O", "12i", 0.0413, 0.3942, 0.6436]], "relaxed_in": "r²SCAN", "starting_structure": "a calculated one from the Alexandria database"}, "values": {"electron_mass_mₑ": "over 50", "electron_masses_by_direction_mₑ": {"in the ab plane": "over 50", "along c": "over 50"}, "electron_density_of_states_mass_mₑ": 36, "effective_density_of_conduction_states_at_300_K_per_cm3": 5.5e+21, "conduction_bottom_at": "Γ", "distance_to_the_next_conduction_band_eV": 0.0, "hole_mass_mₑ": 0.76, "hole_masses_by_direction_mₑ": {"in the ab plane": 0.78, "along c": 0.71}, "hole_density_of_states_mass_mₑ": 0.74, "effective_density_of_valence_states_at_300_K_per_cm3": 1.6e+19, "valence_top_at": "Γ", "distance_to_the_next_valence_band_eV": 0.95}, "ground_state": {"method": "r²SCAN", "program": "dft", "energy_above_hull_meV_per_atom": 132, "magnetic_order": "none"}, "notes_on_the_results": {"notes": ["Electrons, whose edge lies at Γ: 160 mₑ in the ab plane and 360 along c, with a harmonic mean of 200. Their density-of-states mass, with all bands and valleys, is 36.4 mₑ. At the edge's own wavevector, the next band lies 0.03 eV higher. Among the states within 0.1 eV of the edge, that vertical distance falls to zero.", "HSE06 puts the conduction bottom at M, so the electrons' masses may differ from these.", "The gap of these bands, 1.42 eV, is well under HSE06's with spin–orbit coupling, 2.53, so their edges may be other states than the real ones, or have other shapes.", "The conduction band may be cerium's 4f, which r²SCAN misplaces."], "on_the_method": {"known_error": "We have no test on bands as narrow as its electrons', whose masses depend strongly on the functional, and whose real carriers often hop as small polarons."}}, "run_times": {"this_property": ["r²SCAN single point with band energies, 2 runs (18 atoms, 48 k-points): 10 s (bands at 1 k-point) and 19 s (bands at 35 k-points) on 4 vCPUs (Intel Xeon).", "r²SCAN single point with band energies, 4 runs (18 atoms, 48 k-points): from 8 s (bands at 71 k-points) to 29 s (bands at 320 k-points) on 16 vCPUs (Intel Xeon), summing to 75 s.", "BoltzTraP2, band interpolation and Boltzmann transport (18 atoms, 13 bands, 149 irreducible k-points): 7 s on 4 vCPUs (AMD EPYC).", "Together these used 22 vCPU-minutes."]}}